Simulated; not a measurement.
{"material": "amorphous Si₃₁Ge₇Te₆₂", "family": "selector and phase-change alloys", "design": {"base": "Te", "second": "Ge", "second_percent": 7, "third": "Si", "third_percent": 31, "fourth": null, "fourth_percent": 0}, "nominal_atomic_percent": {"Ge": 7.0, "Si": 31.0, "Te": 62.0}, "method": "One cell of this glass, which learned potentials quenched from the melt and DFT then relaxed. One cell's values scatter about the glass's. The melts were cooled under a load, which was chosen to bring six trial glasses near their measured densities. So fast a quench leaves more disorder than a real glass has, and the composition may really crystallise or unmix. VASP then calculated the cells in r²SCAN+rVV10 at one k-point, without spin. A cell counts as relaxed if no force is over 0.15 eV/Å. A learned potential proposes how the ions follow a strain or a field, and directions in which it slides are pinned. That can leave one cell's modulus a fifth too high. The moduli are Voigt's averages, an upper bound. Neighbours are counted within 0.4 Å of the sum of their covalent radii but not across four-membered rings, and their means are over the atoms. The mean bond length averages each kind of bond's median. The formation energy is from the elements' crystals and molecules, whose runs had their own cutoff and k-meshes, with no correction. The electrons' responses are plain r²SCAN's. The spectrum is of independent electrons on a finer mesh, with the empty bands raised by HSE06's shift. Tauc's line is fitted where α is 100,000 to 400,000 per cm. The index is at 1550 nm, from that spectrum alone. The index leaves out the defects' absorption, below the Tauc gap or under 0.25 eV in r²SCAN. A nearly gapless cell's index can be a fifth from the others'.", "check_against_measurements": {"summary": "Against measurements on chalcogenide films and glasses, this method's mean error, and its root-mean-square error in a change, were: density 3% low and 4% (32 cases, and 1 with no value); Young's modulus 14% low and 20% (32 cases); index 7% high and 11% (18 cases); dielectric constant κ 4% high and 24% (8 cases, and 2 with no value); Tauc gap 22% low and 29% (27 cases). Over amorphous materials of all sorts, they were 1% high and 2% for 50 bond lengths, and 1% high and 13% for 53 coordination numbers. Between like materials the Tauc gap did no better than predicting no change. There were too few cases to judge dielectric constant κ. No formation energy or thermal conductivity was compared.", "properties": {"density": {"bar": "met", "least_change_taken_as_resolved": "10%"}, "Young's modulus": {"bar": "missed, with an error in a change of 20%, against a bar of 13% and 44% for predicting no change", "least_change_taken_as_resolved": "22%"}, "refractive index": {"bar": "missed, with an error in a change of 11%, against a bar of 3.5% and 22% for predicting no change", "least_change_taken_as_resolved": "13%"}, "mean bond length": {"bar": "missed, with an error in a change of 2.7% among films, against a bar of 2% and 22% for predicting no change", "least_change_taken_as_resolved": "4%"}, "mean coordination number": {"bar": "missed, with an error in a change of 13% (15% among films), against a bar of 10% and 69% for predicting no change", "least_change_taken_as_resolved": "17%"}}, "failed": {"Tauc gap, between like materials": "an error in a change of 29%, against a bar of 9% and 24% for predicting no change"}}, "atoms_in_the_cell": {"Ge": 7, "Si": 31, "Te": 62}, "density_g_per_cm3": 4.385, "youngs_modulus_gpa": 18.591, "mean_coordination": 2.78, "mean_bond_length_angstrom": 2.538, "formation_energy_ev_per_atom": 0.016, "bulk_modulus_gpa": 12.725, "shear_modulus_gpa": 7.398, "failures": [], "structure_from_the_learned_potential": {"cubic_cell_side_angstrom": 15.161, "positions_angstrom": {"Ge": [[10.823, 7.178, 12.791], [12.634, 11.953, 2.78], [7.534, 5.724, 0.086], [6.88, 10.719, 7.624], [8.387, 11.052, 9.602], [0.515, 6.326, 1.176], [5.688, 0.888, 1.011]], "Si": [[2.908, 8.287, 8.482], [6.642, 1.009, 10.655], [0.177, 2.238, 14.081], [5.455, 12.73, 10.903], [9.869, 10.384, 1.891], [2.333, 12.098, 2.864], [13.981, 11.912, 4.841], [4.478, 11.09, 2.586], [3.02, 1.042, 9.008], [3.929, 4.152, 7.657], [7.221, 3.464, 14.529], [12.935, 14.522, 14.135], [6.518, 9.084, 0.347], [3.3, 3.386, 1.356], [4.884, 7.081, 7.949], [1.617, 4.349, 7.858], [14.608, 13.945, 12.624], [0.584, 12.379, 0.387], [11.877, 10.342, 10.962], [11.513, 12.685, 11.204], [6.822, 8.221, 2.537], [10.785, 2.24, 5.95], [4.518, 11.379, 7.47], [10.077, 9.366, 9.769], [13.605, 4.064, 5.736], [12.804, 10.472, 7.508], [6.678, 13.331, 4.772], [8.369, 2.585, 10.233], [14.396, 5.811, 13.495], [10.796, 3.207, 8.081], [3.697, 11.954, 9.601]], "Te": [[12.007, 9.444, 13.271], [4.683, 2.916, 14.367], [10.765, 8.982, 7.384], [9.891, 4.077, 4.574], [14.97, 7.219, 3.473], [2.875, 9.733, 10.593], [8.224, 1.994, 1.069], [12.797, 4.779, 8.061], [0.979, 4.17, 12.701], [4.895, 13.903, 13.054], [8.05, 4.134, 12.23], [4.368, 1.761, 6.977], [13.139, 1.623, 5.337], [7.154, 8.132, 7.546], [6.614, 5.708, 2.534], [9.037, 7.378, 10.895], [1.014, 6.616, 8.976], [4.324, 2.022, 10.952], [1.367, 0.353, 12.831], [2.605, 9.944, 6.59], [7.319, 0.005, 12.879], [10.158, 12.755, 2.807], [0.719, 10.378, 1.889], [10.806, 13.357, 13.581], [4.449, 5.782, 5.81], [14.025, 10.047, 9.671], [5.054, 5.213, 9.654], [10.745, 1.718, 10.159], [4.291, 10.229, 0.215], [4.406, 13.346, 5.883], [12.301, 9.673, 1.672], [8.342, 11.724, 5.745], [1.987, 13.837, 9.163], [0.987, 13.23, 4.739], [4.534, 2.169, 3.155], [1.046, 2.24, 1.313], [9.507, 0.116, 6.394], [12.808, 1.861, 14.189], [9.142, 8.535, 3.425], [6.292, 12.856, 2.33], [0.811, 2.314, 9.161], [12.528, 5.613, 3.995], [8.517, 10.526, 14.923], [14.176, 9.533, 5.62], [8.404, 4.1, 8.212], [6.14, 7.319, 13.777], [9.72, 13.306, 9.556], [6.874, 10.812, 11.656], [12.647, 5.65, 11.717], [0.936, 4.281, 5.447], [6.299, 14.258, 9.046], [13.47, 14.077, 10.41], [3.084, 5.861, 1.629], [2.581, 13.76, 0.953], [7.518, 0.549, 4.531], [13.858, 13.898, 1.325], [0.488, 7.888, 14.203], [13.482, 5.046, 0.527], [12.582, 12.888, 6.709], [10.122, 6.318, 0.035], [0.186, 11.608, 13.188], [5.062, 9.161, 4.098]]}}, "structure_relaxed_by_dft": {"cubic_cell_side_angstrom": 15.209, "positions_angstrom": {"Ge": [[10.86, 7.166, 12.852], [12.683, 12.053, 2.777], [7.582, 5.755, 0.056], [6.915, 10.735, 7.637], [8.411, 11.057, 9.612], [0.497, 6.378, 1.265], [5.704, 0.875, 0.933]], "Si": [[2.981, 8.276, 8.48], [6.662, 1.015, 10.682], [0.204, 2.237, 14.073], [5.46, 12.727, 10.944], [9.879, 10.5, 1.895], [2.309, 12.121, 2.921], [14.029, 12.003, 4.849], [4.455, 11.102, 2.635], [3.041, 0.996, 8.999], [3.952, 4.093, 7.651], [7.232, 3.488, 14.557], [12.986, 14.586, 14.158], [6.531, 9.135, 0.365], [3.327, 3.428, 1.329], [4.946, 7.063, 7.958], [1.644, 4.31, 7.846], [14.643, 13.973, 12.65], [0.608, 12.44, 0.397], [11.888, 10.37, 11.034], [11.539, 12.705, 11.26], [6.871, 8.252, 2.545], [10.808, 2.286, 5.982], [4.544, 11.381, 7.506], [10.109, 9.385, 9.818], [13.642, 4.109, 5.749], [12.827, 10.559, 7.556], [6.692, 13.352, 4.776], [8.385, 2.59, 10.267], [14.457, 5.796, 13.606], [10.87, 3.171, 8.133], [3.699, 11.965, 9.624]], "Te": [[11.956, 9.474, 13.341], [4.69, 2.945, 14.385], [10.844, 9.001, 7.445], [9.913, 4.256, 4.773], [15.033, 7.29, 3.545], [2.87, 9.747, 10.576], [8.237, 1.993, 1.036], [12.895, 4.716, 8.121], [0.989, 4.189, 12.691], [4.899, 13.93, 13.082], [8.02, 4.165, 12.238], [4.412, 1.703, 6.981], [13.127, 1.686, 5.232], [7.198, 8.127, 7.565], [6.743, 5.734, 2.539], [9.087, 7.387, 10.937], [1.064, 6.62, 8.911], [4.323, 1.982, 10.944], [1.371, 0.316, 12.867], [2.633, 9.966, 6.615], [7.318, 15.188, 12.901], [10.22, 12.874, 2.802], [0.658, 10.434, 1.92], [10.853, 13.401, 13.655], [4.453, 5.765, 5.824], [14.031, 10.114, 9.73], [5.087, 5.168, 9.65], [10.747, 1.697, 10.229], [4.275, 10.244, 0.256], [4.422, 13.332, 5.895], [12.308, 9.767, 1.684], [8.385, 11.797, 5.78], [1.995, 13.844, 9.153], [1.002, 13.289, 4.804], [4.531, 2.15, 3.096], [1.098, 2.221, 1.241], [9.436, 0.219, 6.451], [12.872, 1.88, 14.118], [9.182, 8.662, 3.441], [6.214, 12.918, 2.343], [0.826, 2.268, 9.142], [12.566, 5.757, 4.106], [8.489, 10.642, 14.999], [14.182, 9.626, 5.658], [8.48, 4.09, 8.219], [6.139, 7.357, 13.844], [9.779, 13.318, 9.571], [6.892, 10.798, 11.671], [12.712, 5.65, 11.813], [0.931, 4.248, 5.438], [6.302, 14.279, 9.106], [13.488, 14.095, 10.443], [3.08, 5.88, 1.644], [2.652, 13.757, 0.985], [7.548, 0.504, 4.464], [13.936, 14.015, 1.301], [0.404, 7.923, 14.315], [13.587, 4.988, 0.597], [12.577, 12.954, 6.71], [10.14, 6.353, 0.055], [0.216, 11.656, 13.245], [5.1, 9.17, 4.118]]}}, "run_times": ["melt and quench on a learned NEP in LAMMPS, and an anneal on PET-MAD-S 1.6, 6 runs (100 atoms): 984 to 1,171 s each on 4 vCPUs (AMD EPYC).", "r²SCAN+rVV10 relaxation in VASP, 6 runs (100 atoms): 375 to 989 s each on 16 vCPUs (AMD EPYC, Intel Xeon).", "r²SCAN response to a field in VASP, with no result, 2 runs: 67 to 7,918 s each on 16 vCPUs (AMD EPYC, Intel Xeon).", "r²SCAN+rVV10 elastic constants in VASP, 6 runs (100 atoms): 834 to 1,658 s each on 16 vCPUs (AMD EPYC, Intel Xeon).", "HSE06 levels in VASP, 4 runs (100 atoms): 162 to 227 s each on 16 vCPUs (AMD EPYC, Intel Xeon).", "r²SCAN optical spectrum in VASP, 4 runs (100 atoms): 498 to 1,060 s each on 16 vCPUs (AMD EPYC, Intel Xeon).", "r²SCAN response to a field in VASP, 2 runs (100 atoms): 1,596 to 1,612 s each on 16 vCPUs (Intel Xeon).", "r²SCAN+rVV10 force constants in VASP, 2 runs (100 atoms): 617 to 835 s each on 16 vCPUs (AMD EPYC)."]}